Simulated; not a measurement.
{"formula": "Sr4CaO5", "space_group": "I4/m", "property": "vacancy", "of": {"defect": "Sr vacancy", "charge": 0}, "method": {"name": "r²SCAN supercell, relaxed in a fixed cell", "program": "dft", "known_error": "In 25 pure metals the vacancy's energy was 0.3 eV from the measured one on average and up to 1.1 eV off, and five vacancies other than O's in compounds with a gap were 0.2 to 1.1 eV too low; no alloy or metallic compound was checked, and of magnetic compounds only two oxides, whose O vacancies were 0.3 and 0.9 eV too high."}, "notes": ["It is in a supercell of 80 atoms that repeats every 11.4 Å.", "In the compound the chemical potential of Sr is at most its element's, and wherever it is lower, the vacancy costs less by as much.", "Only the neutral defect was calculated, though in a crystal with a gap a charged one may cost less.", "The remaining notes are on the crystal's structure and ground state.", "The gap in r²SCAN is typically 20 to 30% too narrow, by our tests."], "caution": "Some of these results are doubtful; see the notes after them.", "values": {"formation_energy_with_its_atom_put_in_its_element_eV": 8.31, "the_same_with_no_atom_moved_eV": 9.24, "element_as": "fcc Sr (space group Fm-3m, ferromagnetic in r²SCAN, unlike the real metal; the moments lower that metal by about 8 meV per Sr atom)", "change_of_net_moment_muB": 1.9}, "structure": {"cell": {"a": 8.044, "c": 5.101}, "sites": [["Sr", "8h", 0.2021, 0.3995, 0], ["Ca", "2a", 0, 0, 0], ["O", "2b", 0, 0, 0.5], ["O", "8h", 0.0952, 0.7102, 0]], "relaxed_in": "r²SCAN", "starting_structure": "a calculated one from the Alexandria database"}, "ground_state": {"method": "r²SCAN", "program": "dft", "energy_above_hull_meV_per_atom": 20, "magnetic_order": "none"}, "notes_on_the_results": {"notes": ["Relaxing moves the nearest atoms: 6 O by 0.20 Å outwards on average.", "The crystal's gap in r²SCAN is 3.87 eV, and the vacancy leaves 2.0 holes in the valence band or near it.", "Many real oxides, nitrides and halides trap a hole on one or two anions beside a cation's vacancy, and a functional without exact exchange tends to spread it. So such a vacancy's empty levels may lie much deeper in the gap, and nothing here shows that it is a shallow acceptor.", "A learned potential (PET-OMat) gave DFT its first guess, and found no other low minimum by pushing the atoms around this vacancy. Four further starting structures for DFT had a new bond between two of the vacancy's anions. Those gave no clearly lower form. Also relaxed: the same site from a starting structure with bonded anions, 0.49 eV higher (its largest move is O's 2.36 Å and its shortest new contact is O–O at 1.49 Å); the same site from a starting structure with bonded anions, 0.65 eV higher (its largest move is O's 2.43 Å and its shortest new contact is O–O at 1.48 Å); the same site from a starting structure with bonded anions, 0.77 eV higher (its largest move is O's 2.87 Å and its shortest new contact is O–O at 1.47 Å); the same site from a starting structure with bonded anions, 0.91 eV higher."]}, "run_times": {"this_property": ["The learned potential PET-OMat, relaxations of a supercell with a vacancy (79 atoms, 1 defect position): 43 s on 16 vCPUs (Intel Xeon).", "r²SCAN relaxation in a fixed cell, 6 runs (9 k-points): from 37 s (79 atoms, 4 steps) to 2.0 min (79 atoms, 14 steps) on 16 vCPUs, summing to 8.2 min.", "r²SCAN relaxation in a fixed cell (79 atoms, 9 k-points, 14 steps): 8 s on one H100 GPU.", "r²SCAN single point, 7 runs (79 atoms, spin-polarised): from 62 s to 2.1 min (both of those: 9 k-points) on 16 vCPUs (Intel Xeon), summing to 11 min.", "r²SCAN single point, 9 runs: from 13 s (10 atoms, 128 k-points) to 6.5 min (79 atoms, 9 k-points, spin-polarised) on 4 vCPUs, summing to 29 min.", "Together these used 7.2 vCPU-hours and 8 s of an H100.", "Its runs, timed or not, include those on the perfect crystal, but not any shared ones behind its element's energy."]}}